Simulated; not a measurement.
{"formula": "KBaB5O9", "space_group": "P2_1/c", "property": "the band gap in LAK, TASK, mTASK or HLE17, semilocal stand-ins for a hybrid", "method": {"name": "a meta-GGA made for gaps, starting from the crystal as relaxed in r²SCAN", "program": "VASP 6.6.1", "settings": {"functional": "HLE17"}, "run_in": "HLE17", "in_general": "Each meta-GGA is self-consistent on the ground state's structure and magnetic order, without spin–orbit coupling. Against measured gaps, our mean signed errors for s–p semiconductors and for insulators over 4.5 eV were: TASK +0.1 and −0.5 eV, mTASK +0.4 and +0.5, LAK −0.2 and −2.4, HLE17 −0.3 and −1.7, and r²SCAN −0.6 and −2.5. All were low for oxides with empty d shells, and TASK averaged −0.7 in oxides and fluorides. VASP gives the levels, and our own scripts find the band edges. Any check in GPAW calls Libxc through a wrapper of our own for LAK and HLE17, and makes some of its PAW files afresh.", "caveats": ["HLE17's authors scaled its exchange and correlation empirically, partly to match semiconductors' measured band gaps, and this crystal may have been among those used."]}, "structure": {"cell": {"a": 6.69, "b": 14.509, "c": 8.482, "beta": 104.49}, "sites": [["K", "4e", 0.0335, 0.0856, 0.3411], ["Ba", "4e", 0.4079, 0.7273, 0.4442], ["B", "4e", 0.0457, 0.1537, 0.8599], ["B", "4e", 0.0847, 0.2443, 0.6185], ["B", "4e", 0.2968, 0.5617, 0.729], ["B", "4e", 0.3313, 0.1155, 0.7288], ["B", "4e", 0.42, 0.548, 0.1739], ["O", "4e", 0.0078, 0.1848, 0.0156], ["O", "4e", 0.0147, 0.7305, 0.7604], ["O", "4e", 0.0912, 0.5744, 0.6964], ["O", "4e", 0.2456, 0.1891, 0.6038], ["O", "4e", 0.2595, 0.1299, 0.8733], ["O", "4e", 0.2828, 0.0256, 0.6529], ["O", "4e", 0.361, 0.6356, 0.1486], ["O", "4e", 0.3691, 0.0264, 0.2698], ["O", "4e", 0.4372, 0.6313, 0.7273]], "relaxed_in": "r²SCAN", "starting_structure": "a measured one from the Crystallography Open Database"}, "values": {"band_gap_in_HLE17_in_eV": 6.68, "excess_of_the_least_direct_gap_over_the_band_gap_in_HLE17_in_eV": 0.01}, "notes_on_the_results": {"notes": ["Band gap in HLE17, by VASP, on the structure that r²SCAN gave: 6.68 eV, indirect, from the zone-boundary point k = (0.5, 0, 0) to Γ. The least direct gap is 6.69 eV, at Γ. Here k is in the reciprocal axes of the conventional cell.", "Band gap in r²SCAN itself, by our DFT code in the ground state: 5.62 eV, indirect, from a point near k = (0.26, 0, 0.13) to Γ."]}, "run_times": {"this_calculation": ["VASP, HLE17 ground state and band-edge search (64 atoms, 12 k-points): 60 min on 16 vCPUs (AMD EPYC)."]}}